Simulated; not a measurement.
{"formula": "Ni2Pt3Cu4", "space_group": "C2/m", "property": "plasma frequency and Fermi velocity", "method": {"name": "r²SCAN", "program": "The DFT code and BoltzTraP2 26.3.1", "known_error": "In our tests on 28 metals, its plasma frequencies missed the measured ones by 13% in the median and were mostly too high, most of all in the magnets Fe and FeSn, at 1.7 and 2.6 times the measured."}, "notes": ["BoltzTraP2 interpolated the bands from 514 irreducible k-points. The sums over the Fermi surface are at 300 K, without spin–orbit coupling. The plasma frequency is Drude's, unscreened. All electrons are taken to have one mean free path λ, which isn't calculated. Correlations that make electrons heavier are left out.", "These are the figures of the magnetic order that is given, and can change much with that order.", "The remaining notes are on the crystal's structure and ground state.", "r²SCAN can give a metal moments that are too large, or that the real one lacks, and can choose the wrong order."], "structure": {"cell": {"a": 13.249, "b": 2.685, "c": 7.061, "beta": 114.26}, "sites": [["Ni", "4i", 0.3288, 0, 0.9949], ["Pt", "2a", 0, 0, 0], ["Pt", "4i", 0.1456, 0, 0.6715], ["Cu", "4i", 0.187, 0, 0.3349], ["Cu", "4i", 0.4745, 0, 0.6659]], "relaxed_in": "r²SCAN", "starting_structure": "a calculated one from the Alexandria database"}, "values": {"plasma_frequency_eV": 5.23, "rms_fermi_velocity_1e5_m_per_s": 4.74, "resistivity_times_mean_free_path_1e-16_ohm_m2": 9.65, "lowest_plasma_frequency_eV": 4.55, "highest_plasma_frequency_eV": 6.29, "resistivity_times_mean_free_path_along_best_axis_1e-16_ohm_m2": 6.1, "resistivity_times_mean_free_path_along_worst_axis_1e-16_ohm_m2": 14.7, "spin_polarisation_of_current_percent": 33}, "ground_state": {"method": "r²SCAN", "program": "dft", "energy_above_hull_meV_per_atom": 48, "magnetic_order": "ferromagnetic"}, "notes_on_the_results": {"notes": ["The plasma frequency is 6.29 eV along b, 4.66 at 5° from a and 4.55 at 5° from the normal to the ab plane, with a root mean square of 5.23.", "The resistivity times λ is 6.10 × 10⁻¹⁶ Ω m² along b, 12.7 at 15° from a and 14.7 at 15° from the normal to the ab plane, with a harmonic mean of 9.65.", "The mean plasma frequency is 4.25 eV for the majority spin and 3.04 eV for the minority spin, which add in squares. In these sums the two spins have 0.16 and 0.43 states per eV and atom, with root-mean-square velocities of 7.36 and 3.24 × 10⁵ m/s. With one relaxation time, the current's spin polarisation is 33%, in favour of the majority spin."]}, "run_times": {"this_property": ["r²SCAN single point with band energies, 4 runs (9 atoms, 864 k-points, spin-polarised): from 39 s (bands at 205 k-points) to 49 s (bands at 320 k-points) on 16 vCPUs (AMD EPYC), summing to 2.8 min.", "BoltzTraP2, band interpolation and Boltzmann transport, 2 runs (9 atoms): 28 s (21 bands, 205 irreducible k-points) and 31 s (22 bands, 514 irreducible k-points) on 4 vCPUs (AMD EPYC).", "Together these used 49 vCPU-minutes."]}}